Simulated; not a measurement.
{"formula": "CuAlO2", "space_group": "P6_3/mmc", "property": "quasiparticle band gap", "method": {"name": "G₀W₀ from r²SCAN, without phonons or spin–orbit coupling", "program": "dft"}, "notes": ["The DFT code gives the quasiparticle levels, and our own scripts extrapolate them in plane waves and k-points and interpolate them onto a denser mesh of k-points.", "The remaining notes are on the crystal's structure and ground state.", "r²SCAN puts Cu's and Ag's filled d levels too high, so such a compound's gap is typically 0.8 to 1.5 eV too narrow, and can close."], "values": {"band_gap_eV": null, "numerical_error_eV": 0.4}, "structure": {"cell": {"a": 2.845, "c": 11.295}, "sites": [["Cu", "2c", "1/3", "2/3", 0.25], ["Al", "2a", 0, 0, 0], ["O", "4f", "1/3", "2/3", 0.0853]], "relaxed_in": "r²SCAN", "starting_structure": "a measured one from the Crystallography Open Database"}, "ground_state": {"method": "r²SCAN", "program": "dft", "energy_above_hull_meV_per_atom": 0, "band_gap_eV": 2.26, "magnetic_order": "none"}, "notes_on_the_results": {"notes": ["The gap is roughly 3.0 eV, but its numerical error is too large for it to be given as a value.", "In r²SCAN, G₀W₀'s two edge states lie 2.79 eV apart.", "With bare exact exchange in place of r²SCAN's exchange and correlation they would lie 12.2 eV apart, so screening takes back 9.2 eV.", "The quasiparticles' weights Z are 0.69 at the top and 0.79 at the bottom.", "On 128 k-points, with the screening and the empty bands cut off at 100 eV, G₀W₀'s gap is an unconverged 3.04 eV. Extrapolating the mesh, from 72 and 128 points, changes that by −0.02 eV. Extrapolating the basis, by runs with harder PAW files and cutoffs of up to 400 eV on a coarser mesh, and by a remainder that is fitted to higher cutoffs in small cells, changes it by −0.06 eV. An edge lies between the mesh's points, where the correction is interpolated. The numerical error is about ±0.40 eV, mostly from carrying the basis's effect from the coarser mesh to the edge states.", "Spin–orbit coupling changes r²SCAN's gap by under 0.02 eV.", "The shifts of spin–orbit coupling would leave 2.95 eV, which doesn't count either."]}, "run_times": {"this_property": ["G₀W₀@r²SCAN quasiparticle energies with their ground state, 6 runs (8 atoms): from 9 s (9 k-points, 214 bands, 100 eV screening cutoff) to 77 s (9 k-points, 1,480 bands, 400 eV screening cutoff) on 4 vCPUs (Intel Xeon), summing to 3.2 min.", "r²SCAN single point with band energies, 2 runs (8 atoms, 128 k-points): 3 s (bands at 26 k-points) and 5 s (bands at 1 k-point) on 4 vCPUs.", "r²SCAN+SOC single point with band energies (8 atoms, 128 k-points, with a search for the band edges over many further k-points): 7 s on 4 vCPUs (AMD EPYC 9R45).", "Together these used 14 vCPU-minutes."]}}